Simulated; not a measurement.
{"formula": "FeHfSbO6", "space_group": "P4_2nm", "property": "Mössbauer parameters", "of": {"nucleus": "121Sb"}, "method": {"name": "r²SCAN", "program": "dft", "known_error": "In our tests its isomer shifts missed 16 measured ones by 0.5 mm/s on average, and its quadrupole couplings missed 83 measured ones of various elements, three of them Sb's, by 10% in the median."}, "notes": ["Those differ slightly, which adds to the error of any difference between the runs, and can by itself fail a check.", "The parameters are for atoms at rest. Velocities are for the γ ray of 37.13 keV. They are calculated without the U, on the structure and in the magnetic order that r²SCAN+U gave. The coupling is eQVzz, for the ground level's tabulated quadrupole moment Q of −543 mb (Stone, IAEA, INDC(NDS)-0833, 2021).", "The hyperfine field rests on the calculated magnetic order, leaves out its orbital and dipolar parts, and isn't given as a value. At Sb in Pd₂MnSb it was 15% too large (Phys. Rev. C 13, OSTI 7362589).", "The isomer shift is against InSb, from the density at the nucleus by a straight line that is fitted to the measured shifts of 16 sites. In our tests that line put InSb itself at +0.47 mm/s, and not at zero. How well it ranks similar crystals hasn't been tested.", "Spin–orbit coupling is left out, which can move the gradients at and beside Hf and Sb. In our tests it moved some heavy elements' by next to nothing, and Bi's in Bi₂Se₃ by over half.", "The gradients are those of the magnetic state, whose order, uneven filling of the orbitals or slight distortion can give a site a gradient or an asymmetry that the structure's symmetry forbids.", "The remaining notes are on the crystal's structure and ground state.", "In our tests on oxides, the gap in r²SCAN with a U missed measured ones by 0.5 eV on average, and was about as often too wide as too narrow.", "r²SCAN+U can choose the wrong magnetic order, or give one to a crystal that really has none."], "values": {"sites": {"Sb": {"isomer_shift_mm_per_s": 8.28, "quadrupole_coupling_mm_per_s": 1.86, "Vzz_1e21_V_per_m2": -4.23, "asymmetry": 0.01, "Vzz_axis": "along c", "contact_hyperfine_field_T": null}}}, "structure": {"cell": {"a": 4.722, "c": 9.38}, "sites": [["Fe", "2a", 0, 0, 0], ["Hf", "2a", 0, 0, 0.3309], ["Sb", "2a", 0, 0, 0.6662], ["O", "4c", 0.1892, 0.1892, 0.8293], ["O", "4c", 0.1957, 0.1957, 0.5063], ["O", "4c", 0.2018, 0.2018, 0.1645]], "relaxed_in": "r²SCAN+U (U = 2.5 eV on Fe)", "starting_structure": "a guess, made by putting other elements into another crystal's structure, and relaxing or resizing it with learned potentials"}, "ground_state": {"method": "r²SCAN+U", "program": "dft", "energy_above_hull_meV_per_atom": 25, "magnetic_order": "antiferromagnetic"}, "notes_on_the_results": {"notes": ["At Sb the calculation gives a contact hyperfine field of size 1.5 T.", "By Löwdin's projections, Sb's valence shell holds 0.98 s and 1.74 p electrons, of which the p orbital along the axis of Vzz holds 0.59 electrons, and the two across it 0.58 each on average. These counts move charge from anions to cations, so they compare only between sites with like neighbours, and to about 0.03 electron. In our tests an imbalance of under 0.2 electron followed the gradient poorly. In a few test crystals an s electron was worth about −19 mm/s of shift, and a p electron +1."]}, "run_times": {"this_property": ["r²SCAN single point, 2 runs (36 atoms, spin-polarised): 21 s (24 k-points) and 63 s (90 k-points) on 16 vCPUs (AMD EPYC).", "r²SCAN single point with electric field gradients (36 atoms, 90 k-points, spin-polarised): 93 s on 16 vCPUs (AMD EPYC).", "r²SCAN single point (36 atoms, 90 k-points, spin-polarised): 2.3 min on 16 vCPUs (AMD EPYC).", "Together these used 84 vCPU-minutes."]}}